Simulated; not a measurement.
{"molecule": "C6H6", "what": "The cross section and rate for the ionisation of benzene by electrons, with its polarisability, in the gas", "formula": "C6H6", "smiles": "c1ccccc1", "about": "Each species is calculated as one molecule in vacuum, in its lowest form found. Molecules are chosen to fill series, and some have never been made.", "series": ["The ions of unsaturated hydrocarbons, in the gas", "The ions of the benzenes PhX, in the gas", "The ions of fluorobenzenes, in the gas"], "method": {"structure": "The lowest form found of the neutral, a singlet, from starts that the learned potential OrbMol-v2 proposed. It was relaxed in ωB97X-D3(BJ), in PySCF.", "cross_section": "The binary-encounter-Bethe (BEB) model of Kim and Rudd (Phys. Rev. A 50, 3954), a formula with no fitted constant, on the binding and kinetic energies of Hartree–Fock orbitals from PySCF 2.15.1. Those are in def2-TZVP. The level with the largest share (100%) of the orbital that ωB97X-D3(BJ)'s ion lacks is moved to ωB97M-V's vertical ionisation energy, as is any that lies above that, and the others keep Hartree–Fock's energies, which are often too deep. The rates depend strongly on those levels, so they're rougher than the peak. It's the total over all the ions that a collision gives, but leaves out excitation followed by autoionisation. Orbitals of like energies are listed together.", "on_G₀W₀'s_levels": "The same sum, on ωB97X-D3(BJ)'s orbitals in that basis, with their binding energies from PySCF's G₀W₀ (density-fitted, by analytic continuation), and with no level moved. Each estimates a band of the photoelectron spectrum, without spin–orbit coupling, though beyond about 20 eV a real band often breaks up into satellites. Levels that DFT puts deeper than 40 eV only keep DFT's energies, and are marked so. A level's make-up is Löwdin's, in the free atoms' orbitals.", "dipole_and_polarisability": "ωB97M-V without its VV10 term, in PySCF, with all electrons in x2c-TZVPPall and diffuse functions. The polarisability is the electronic part alone, from the dipole in small static fields."}, "checks_against_measurements": ["On 13 measured peak cross sections of main-group molecules (etchants, CO2 and halides of Si, Ga, Ge and Sn), BEB on Hartree–Fock's levels is off by a mean of 1.54 Å² (20.6%), and it misses the limits that were set beforehand (20% in values, 50% in their differences, and 85% of those with the right sign). Its mean signed error is -9.8%, and its largest is 3.71 Å². Its differences between related molecules are 38% off, and 10 of the 11 that are clearly not zero have the right sign. On those 13, BEB on G₀W₀'s levels is off by 22.7%, and misses the limits too. On 7 more (alcohols, oxides of nitrogen and C2H2), which are too few to judge, the two are off by 12.5% and 20.6%, or 16.1% and 19.5% with a rough value for SiMe4.", "The rates, and the cross sections away from the peak, aren't checked.", "On 240 measured photoelectron bands up to 20 eV, of 50 small closed-shell molecules with no metal (matched in order), G₀W₀ is off by a mean of 0.24 eV (1.6%) and at most 1.0 eV, which passes the limit of 3% that was set beforehand. On 58 measured first bands of closed shells, many with heavy atoms, G₀W₀ is off by a mean of 0.15 eV (1.3%) and at most 0.5 eV, which passes the limit of 3% that was set beforehand. Radicals' aren't checked.", "On 16 measured polarisabilities (of hydrides, halides, three metallocenes and OsO4), ωB97M-V is off by a mean of 0.31 Å³ (3.6%), which passes the limit of 6% that was set beforehand, as do its trends. Its mean signed error is -2.2%, and its largest is 0.93 Å³. Its differences between related molecules are 11% off, and 23 of the 23 that are clearly not zero have the right sign."], "vertical_ionisation_energy_eV": {"ωB97M-V": 9.31, "PBE0-D3(BJ)": 9.27, "r²SCAN-D4": 9.24, "B2GP-PLYP-D3(BJ)": 9.35, "CCSD(T)": 9.46}, "Hartree–Fock_orbitals_[binding_eV,kinetic_eV,electrons]": [[9.2, 27.9, 4, "moved to the ionisation energy"], [13.4, 37.8, 4], [13.7, 23.8, 2], [16.0, 32.4, 4], [16.9, 40.0, 2], [17.4, 34.1, 2], [19.3, 25.3, 2], [22.4, 39.0, 4], [27.6, 42.4, 4], [31.3, 39.4, 2], [305.6, 435.8, 12]], "BEB_cross_section_Å²": {"10 eV": 0.234, "12 eV": 0.933, "15 eV": 2.12, "20 eV": 4.63, "30 eV": 8.57, "50 eV": 12.0, "70 eV": 12.7, "100 eV": 12.3, "200 eV": 9.78, "500 eV": 5.72, "1000 eV": 3.47}, "its_peak": {"eV": 74, "Å²": 12.7}, "BEB_rate_coefficient_for_Maxwellian_electrons_m³_per_s": {"kT = 2 eV": {"value": 4.4e-16, "with_the_methods'_highest_and_lowest_ionisation_energies": [4e-16, 4.5e-16]}, "kT = 3 eV": {"value": 3.1e-15, "with_the_methods'_highest_and_lowest_ionisation_energies": [2.9e-15, 3.1e-15]}, "kT = 5 eV": {"value": 1.8e-14, "with_the_methods'_highest_and_lowest_ionisation_energies": [1.7e-14, 1.8e-14]}, "kT = 10 eV": {"value": 8.9e-14, "with_the_methods'_highest_and_lowest_ionisation_energies": [8.7e-14, 8.9e-14]}}, "on_G₀W₀'s_levels": {"G₀W₀_levels_[binding_eV,kinetic_eV,electrons,make-up]": [[9.3, 30.0, 4, "98% C 2p"], [12.4, 38.4, 4, "69% C 2p, 29% H 1s"], [12.7, 25.2, 2, "95% C 2p"], [14.6, 33.3, 4, "72% C 2p, 25% H 1s"], [15.1, 40.3, 2, "95% C 2p"], [15.9, 35.1, 2, "42% H 1s, 35% C 2p"], [17.6, 25.6, 2, "62% C 2p, 27% H 1s"], [19.8, 39.7, 4, "51% C 2p, 31% C 2s"], [23.6, 43.2, 4, "59% C 2s, 27% C 2p"], [26.5, 39.9, 2, "72% C 2s"], [279.6, 435.4, 12, "99% C 1s", "DFT's"]], "BEB_cross_section_Å²": {"10 eV": 0.215, "12 eV": 0.882, "15 eV": 2.37, "20 eV": 5.4, "30 eV": 9.93, "50 eV": 13.5, "70 eV": 14.2, "100 eV": 13.8, "200 eV": 10.8, "500 eV": 6.3, "1000 eV": 3.81}, "its_peak": {"eV": 72, "Å²": 14.2}, "BEB_rate_coefficient_for_Maxwellian_electrons_m³_per_s": {"kT = 2 eV": 4.6e-16, "kT = 3 eV": 3.4e-15, "kT = 5 eV": 2e-14, "kT = 10 eV": 1e-13}, "agreement": "Its first level, at 9.33 eV, is within 1% of ωB97M-V's vertical ionisation energy. Its peak is 12% above that on Hartree–Fock's levels, and its rate at kT = 3 eV is 10% above theirs."}, "in_ωB97M-V": {"dipole_moment_D": 0.0, "mean_polarisability_Å³": 10.2}, "atoms_in_ωB97X-D3(BJ)_Å": "C 0.000 0.000 0.000; C 0.039 1.387 -0.071; C 1.262 2.048 -0.084; C 2.445 1.321 -0.028; C 2.406 -0.066 0.041; C 1.183 -0.727 0.055; H -0.954 -0.516 0.012; H -0.884 1.955 -0.115; H 1.293 3.131 -0.138; H 3.400 1.837 -0.039; H 3.330 -0.633 0.084; H 1.153 -1.810 0.109", "run_times": ["ωB97X-D3(BJ) relaxations of a neutral species, with its vibrations, and its single points in four functionals and with spin–orbit coupling, and its ions at that structure, its Hartree–Fock orbitals and its dipole in small fields, in PySCF (12 atoms): 692 s on 4 vCPUs (AMD EPYC).", "ωB97X-D3(BJ) single points of a neutral and its cation, with the neutral's Hartree–Fock orbitals and G0W0 levels, in PySCF (12 atoms): 41 s on 4 vCPUs (AMD EPYC)."]}